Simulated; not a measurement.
{"film": "amorphous In–Al–Zn oxide (In:Al:Zn = 3:1:2)", "defect": "one added H", "series": "Added H atoms in amorphous In–Al–Zn oxide (In:Al:Zn = 3:1:2), from site to site", "method": "Plane-wave PAW DFT in our DFT code, at the one k-point (¼, ¼, ¼) and at the film's own fixed lattice. r²SCAN found the structures, with the middle of a smooth cutoff at 330 eV in the searches and then at 540 eV. HSE06, DD-PBE0 and HISS are single points at those structures, at 510 eV. DD-PBE0 has 1/ε∞ = 0.274 of exact exchange, by the film's calculated ε∞, and HISS is a double range-separated hybrid. An even number of electrons was relaxed without spin, and then tested for a lower magnetic state in r²SCAN, but in the hybrids only at saddles with a narrow gap. \"HSE06, relaxed\" is no single point, but has each structure converged again in HSE06. At each charge DFT relaxed starting structures about the site, and for a full shell that stayed there a learned potential proposed more. The lowest form at the site was taken, which needn't be the lowest in the cell. Where hops were searched, it then settled, step by step, into any lower minimum that it reaches with its electrons kept, either over less than 0.2 eV or, if that minimum is no hop away, by a way no higher than its lowest hop. Values are for the settled form unless they say otherwise. H was searched throughout one sphere, of radius 3.5 Å about an O, so its forms lie at different places. At +1 it's a hydroxyl. At −1 it was searched as H⁻ on metal, and separately as a hydroxyl beside two electrons that metals trap within 4.2 Å of the H, and a level takes the lower of those in each method unless it says otherwise. That second search mostly began by drawing two metals together as the O between them made way, or by making room for a lone pair on any Sn, Sb or Ge. It had no learned potential, hops or settling, so how fast its form arises is unknown, and charge 0 wasn't started from it. A formation energy has the Fermi level at the conduction edge, counts O from ½O₂ and H from ½H₂ at rest, and has Kumagai and Oba's correction for a charge's images. A level (q/q′) is the Fermi level at which those charges tie. Levels are counted from the same method's conduction edge in the perfect cell, with its atoms at rest, so a negative one is in the gap and a positive one in the band. That edge is at Γ, from a 2×2×2 mesh. Electrons that spread over more than a quarter of the atoms are the band's, and give no value. Atoms' shares and charges, lengths and harmonic wavenumbers are r²SCAN's. A free energy adds the ideal gas and three modes for each atom that comes or goes, and no other change in the film's vibrations or edges. To see whether the glass itself had relaxed, each full shell's form was undone, with any missing O put back in the best of up to 25 holes. A form one hop away wasn't, and may include such a gain. It's the end of one of the lowest few hops, and others may end lower. A metal counts as bonded to O and to H within 2.65 and 2.45 Å for In, 2.35 and 2.2 Å for Al and 2.5 and 2.25 Å for Zn. A bond to O is broken or made if it passes that by 0.15 Å on both sides. Coordinates are in Å from the O, the vacant site, the H or the middle of two H.", "film's_making": "The film is modelled by 6 cubic and periodic cells of 154 atoms, with no surface and no hydrogen of their own. They're fully oxidised (In at +3, Al at +3, Zn at +2), so no cation dopes them, and they have no carriers. A learned potential cooled each from a melt, at 30 K/ps from 1,900 to 700 K, at no pressure. Its cations began mixed at random, and cells so small can't show whether they would separate. r²SCAN relaxed the cells to zero pressure, though a cube keeps a shear stress, mostly of 1 to 2 GPa, and aged them: it put a vacancy (neutral, and +2) or a proton at each O, or a hydride beside each metal atom, relaxed, undid that and relaxed again, and kept forms that were over 0.04 eV lower with no O–O or metal–metal bond. A wider search can still find lower ones. A sputtered or ALD film isn't made so, and its structure may differ.", "known_errors": "A random sample of defects was repeated, across some tens of amorphous oxides of In or Sn with various other cations. At the same structures, 34 r²SCAN levels differed in VASP by 0.03 eV, and 70 formation energies by 0.05 (root mean squares; 2 and 4% of the gap). From each method's conduction edge, 136 levels lay on average 0.53 eV higher in r²SCAN than in the RPA with G₀W₀'s edge, and 0.38 higher in HSE06 (20 and 14% of G₀W₀'s gap). DD-PBE0's and HISS's differed from the RPA's by 2 and 4% of it (root mean squares), though their gaps are 19 and 23% wider. None of those was a one-electron level, or that of a hydroxyl's own search. At 16 sites in ten oxides with other cations than In, Ga and Zn, about 50% more starts were added to r²SCAN's search for a hydroxyl at −1. Fourteen kept their energy within 0.05 eV. One came out 0.09 eV higher, and one 0.74 lower, which lowers its level by about a third of r²SCAN's gap. The following tests are of the same methods in amorphous In–Ga–Zn oxides. At 34 sites r²SCAN's search was repeated with twice the effort and another seed. Of their 60 forms, 49 kept their energy within 0.05 eV. Seven came out lower, by up to 0.4 eV (about 30% of r²SCAN's gap), and four higher, by up to 0.75. Forms in five compositions were relaxed again in cells eight times as large, in r²SCAN at the lower cutoff and with no new search. Some bare vacancies then gave their electrons to the band, and fell by 0.4 to 1.5 eV (30% of r²SCAN's gap or more), so the small cell can hold forms that a film wouldn't. They were all three neutral ones whose filled level lay within 0.3 eV of the conduction edge, three of 13 from there to 0.7, and seven of nine at +1 within 0.6, but none of 13 deeper forms. With electrons kept at the defect, 39 levels moved by 0.05 eV (root mean square; 4% of that gap), and 81 formation energies by 0.06, but 20 others, in which more than five atoms move over 0.5 Å, by 0.18 (15%). Those tests were made before the hydroxyl was searched at −1. With about twice the starts its energy stayed within 0.05 eV at 17 of 24 sites, fell at six, by up to 0.3 eV (about 25% of r²SCAN's gap), and rose at one, by 0.4. A site then also starts from the whole cell's other minima, which lowered about one in eight, by a median of 0.3 eV and up to 1.2. Others may be missed by as much. In cells eight times as large, 20 forms with two electrons trapped beside one H were relaxed again too. Five of the nine whose filled level lay over r²SCAN's conduction edge or within 0.3 eV of it gave them to the band, but none of 11 deeper ones. With their electrons kept, their levels moved by 0.05 eV (root mean square; 3% of r²SCAN's gap). With the hydroxyl, 13 r²SCAN levels differed in VASP by 0.02 eV (2% of the gap), and 11 lay on average 0.57 eV over the RPA's, HSE06's 0.36 over, DD-PBE0's 0.04 under and HISS's 0.06 over (19, 12, 1 and 2% of G₀W₀'s gap). The correction for images puts its whole charge at the H, which by a model of two point charges lowers its level by about 0.02 eV.", "lab_check": "Nothing that this method gives for defects in this film has been checked against measurements. Against six measured amorphous oxides with Sn or Mg, HSE06's gaps were on average 31% too narrow, and HISS's and DD-PBE0's 12 and 15% off (root mean squares). What follows is of the same method in oxides of In, Ga and Zn alone. We found no measured thermodynamic level or formation energy of this defect in an amorphous film, so those and their trends with composition are unchecked. r²SCAN and HSE06 make H a shallow donor in crystalline ZnO, In₂O₃ and β-Ga₂O₃, as H or muonium is observed to be, while DD-PBE0 and HISS put its (+1/−1) level 0.3 eV under β-Ga₂O₃'s conduction edge. In dense amorphous InGaZnO₄ each method makes the lowest H⁺ stabler than the lowest H⁻ up to the conduction edge, in all eight cells, and in HSE06 no neutral atom was stable at any of 58 sites, as measured carriers and muons imply. A hydroxyl beside two trapped electrons, which was searched after that check, is stabler than the cell's lowest H⁺ at the edge in one of them in DD-PBE0 and HISS, and in none in r²SCAN or HSE06. With no bar set, H⁻'s filled level there (at the 50 or so sites where it stood out from the valence band) was on average 27% shallower in HSE06 than a measured state that grows with H but may be OH's, and 3 to 6% deeper in HISS and DD-PBE0. Five of hydrogen's harmonic wavenumbers in crystalline ZnO and In₂O₃ were 5.3% from measured ones in r²SCAN (root mean square, with the stretches' anharmonicity taken out), which just misses our bar of 5%. HSE06's gap of amorphous InGaZnO₄ is 21% under measured ones, and DD-PBE0's and HISS's are 8 to 9% over.", "cell": {"atoms": "In33 Al11 Zn22 O88", "side_Å": 12.54, "film's_density_g/cm³": 5.88}, "site": "cell 2, site 101, an O that was chosen at random, apart from its cell's others", "cell's_gap_eV": {"r²SCAN": 1.33, "HSE06": 2.41, "DD-PBE0": 3.34, "HISS": 3.33, "HSE06, relaxed": 2.46}, "calculated_static_permittivity_in_the_correction": 13.8, "charges": [{"charge": "+1", "starting_structures": "58, of which 15 went to another place or bonding", "hydrogen_is": "a hydroxyl", "hydrogen": [{"nearest_O_Å": 0.983, "next_O_Å": 2.06, "between_those_O_Å": 3.01, "nearest_O's_metals": "In at 2.25 Å (6 O), In at 2.26 Å (5 O), In at 2.26 Å (5 O)", "Bader_charge_e": 0.61}], "from_the_chosen_site_Å": 2.29, "film's_change": {"furthest_move": "O by 0.88 Å", "move_over_0.5_Å": "2 O and 1 In", "bonds_broken": "2 Zn–O", "bonds_made": "1 In–O"}, "atoms_within_3.5_Å_xyz": "H 0.00 0.00 0.00; O 0.97 -0.04 -0.14; O -1.94 0.67 0.13; O -0.88 -0.67 2.08; In 1.50 -1.43 1.55; In 0.97 -0.42 -2.37; In 1.66 1.88 0.85; O -0.85 -1.54 -2.05; O 0.02 2.80 -0.10; Al -1.49 2.30 0.68; O -0.43 1.13 -2.56; Al -2.66 -0.38 1.47; In -2.38 0.26 -1.94; O 1.75 0.47 2.52; O 0.45 -3.08 0.66; O -0.92 2.37 2.35", "H's_wavenumbers_cm⁻¹": [3437, 1034, 904], "formation_energy_eV": {"r²SCAN": -0.82, "HSE06": -0.66, "DD-PBE0": -0.28, "HISS": -0.32, "HSE06, relaxed": -0.61}, "of_which_the_images'_correction_in_r²SCAN_eV": 0.07}, {"charge": "0", "searched_without": "any start from the hydroxyl beside trapped electrons, which with one electron may be a form too, and the lowest", "starting_structures": "2, of which 1 trapped their charge elsewhere in the film and 1 gave electrons to the conduction band", "no_form": "r²SCAN found none here, and the hybrids weren't tried."}, {"charge": "−1", "searched_as": "H⁻ on metal", "starting_structures": "45, of which 6 went to another place or bonding and 11 gave electrons to the conduction band", "hydrogen_is": "H on metal", "hydrogen": [{"nearest_O_Å": 2.458, "its_metals": "In at 1.80 Å (4 O), In at 2.13 Å (5 O)", "Bader_charge_e": -0.43}], "from_the_chosen_site_Å": 2.5, "film's_change": {"furthest_move": "O by 1.49 Å", "move_over_0.5_Å": "2 O", "bonds_broken": "2 In–O and 1 Zn–O", "bonds_made": "1 In–O and 1 Al–O"}, "atoms_within_3.5_Å_xyz": "H 0.00 0.00 0.00; In -0.15 -0.96 -1.52; In -0.70 -0.21 2.00; O 2.04 -1.10 0.81; In 2.08 0.97 1.12; O -0.71 1.88 1.78; O -0.55 0.94 -2.52; O -2.65 0.28 1.00; O -0.56 -2.23 1.68; O 1.96 2.19 -0.68; O 0.35 -2.99 -1.07; O -2.10 -1.72 -1.70; O 1.16 0.22 3.08; In 1.17 -3.05 0.85; Al -2.46 2.11 1.15", "H's_wavenumbers_cm⁻¹": [1490, 762, 686], "highest_filled_Kohn–Sham_level_with_over_8%_on_H,_where_near_or_over_the_valence_edge_eV": {"HSE06": -2.33, "DD-PBE0": -3.24, "HISS": -3.2, "HSE06, relaxed": -2.39}, "formation_energy_eV": {"r²SCAN": 0.97, "HSE06": 0.89, "DD-PBE0": 0.5, "HISS": 0.55, "HSE06, relaxed": 0.87}, "of_which_the_images'_correction_in_r²SCAN_eV": 0.1, "to_add_for_a_free_energy_eV": {"for its H, against 0.05 bar of H₂": {"100 °C": 0.3}}}, {"charge": "−1", "searched_as": "a hydroxyl beside two trapped electrons", "starting_structures": "102, of which 61 gave electrons to the conduction band, 14 went to another place or bonding and 2 trapped their charge elsewhere in the film. The structure given was relaxed from a minimum of another search in this cell", "hydrogen_is": "a hydroxyl", "hydrogen": [{"nearest_O_Å": 0.996, "next_O_Å": 1.58, "between_those_O_Å": 2.46, "nearest_O's_metals": "In at 2.14 Å (5 O), In at 2.18 Å (6 O), In at 2.20 Å (5 O)", "Bader_charge_e": 0.6}], "trapped_electrons": {"of_the_highest_filled_level": "In with 3 O has 27% (and gains 0.83 e), In with 5 O has 12% (and gains 0.34 e)", "closest_of_those_metals": "In–In at 2.86 Å, against 3.59 in the perfect film"}, "from_the_chosen_site_Å": 3.3, "film's_change": {"furthest_move": "O by 2.13 Å", "move_over_0.5_Å": "10 O, 1 In and 3 Zn", "bonds_broken": "4 In–O and 4 Zn–O", "bonds_made": "4 In–O, 2 Al–O and 5 Zn–O"}, "atoms_within_3.5_Å_xyz": "H 0.00 0.00 0.00; O -0.62 0.78 0.05; O 0.72 -1.01 -0.97; In -1.04 -0.11 -1.93; In 0.87 2.02 0.96; O -1.39 -1.68 1.18; In -1.73 0.32 1.86; O 2.46 0.74 0.49; Al 2.39 -1.10 0.19; O 0.28 0.92 2.76; In -0.08 -2.90 -0.34; O 1.59 1.16 -2.72; O 1.79 -2.81 0.57; O 0.77 3.27 -0.76; O -2.87 -1.01 -1.64", "H's_wavenumbers_cm⁻¹": [3085, 1322, 885], "trapped_electrons'_Kohn–Sham_level_eV": {"r²SCAN": -0.79, "HSE06": -1.41, "DD-PBE0": -2.25, "HISS": -1.98, "HSE06, relaxed": -1.44}, "formation_energy_eV": {"r²SCAN": 0.26, "HSE06": 0.16, "DD-PBE0": -0.2, "HISS": 0.04, "HSE06, relaxed": 0.12}, "of_which_the_images'_correction_in_r²SCAN_eV": 0.08, "relaxed_at_+1,_in_r²SCAN_at_the_lower_cutoff": {"over_the_form_given_at_+1_eV": 1.0, "film's_furthest_atom_from_its_first_place_Å": 1.33}}], "level_(+1/−1)_from_the_conduction_edge_eV": {"r²SCAN": 0.54, "HSE06": 0.41, "DD-PBE0": 0.04, "HISS": 0.18, "HSE06, relaxed": 0.36}, "that_level_with_each_form_at_−1_eV": {"searched as H⁻ on metal": {"r²SCAN": 0.9, "HSE06": 0.78, "DD-PBE0": 0.39, "HISS": 0.44, "HSE06, relaxed": 0.74}, "searched as a hydroxyl beside two trapped electrons": {"r²SCAN": 0.54, "HSE06": 0.41, "DD-PBE0": 0.04, "HISS": 0.18, "HSE06, relaxed": 0.36}}, "stable_charge_at_the_conduction_edge,_before_any_hop": {"r²SCAN": "+1", "HSE06": "+1", "DD-PBE0": "+1", "HISS": "+1", "HSE06, relaxed": "+1"}, "those_methods_agree_on_it": true, "notes": ["In the first form at −1, the film doesn't go back once the defect is undone, but in r²SCAN stays 0.22 eV over where it began.", "In the second form at −1, the film doesn't go back once the defect is undone, but in r²SCAN stays 1.52 eV over where it began."], "note_on_the_runs": "A run of rough relaxations has up to four, with the time of all and the steps of the longest.", "run_times": ["rough r²SCAN relaxations of a search, in our DFT code, 62 runs (154 to 155 atoms): 57 to 2,071 s each on 4 vCPUs (AMD EPYC, AMD EPYC 9755, Intel Xeon).", "relaxations with a learned potential, and not DFT, 2 runs (155 atoms): 6 s each on one shared H100.", "r²SCAN relaxation and single point, in our DFT code, 6 runs (154 to 155 atoms): 180 to 265 s each on 8 vCPUs (AMD EPYC, AMD EPYC 9755).", "single points in HSE06, DD-PBE0, HISS, with the search for lower states, in our DFT code, 4 runs (154 to 155 atoms): 35 to 47 s each on one H100.", "HSE06 relaxation and single point, in our DFT code, 4 runs (154 to 155 atoms): 20 to 37 s each on one H100.", "r²SCAN force constants by finite differences, in our DFT code, 3 runs (155 atoms): 191 to 542 s each on 8 vCPUs (AMD EPYC 9755).", "the molecule H₂ in each method, in our DFT code (2 atoms): 158 s on 8 vCPUs (AMD EPYC).", "single points in r²SCAN, HSE06, DD-PBE0, HISS, with the search for lower states, in our DFT code (154 atoms): 103 s on one H100.", "single points in HSE06, with the search for lower states, in our DFT code (154 atoms): 33 s on one H100."]}